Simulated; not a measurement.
{"formula": "Y3Bi2As", "space_group": "P-3m1", "property": "band gap", "method": {"name": "HSE06, without phonons or spin–orbit coupling, but for the values that name the coupling", "program": "dft", "known_error": "In our tests HSE06 closed several narrow gaps, of up to 0.3 eV, and an optical one of 0.75 eV. A zero can also be false where the real crystal has a lower symmetry."}, "structure": {"cell": {"a": 4.308, "c": 10.72}, "sites": [["Y", "1a", 0, 0, 0], ["Y", "2d", "1/3", "2/3", 0.3518], ["Bi", "2d", "1/3", "2/3", 0.8255], ["As", "1b", 0, 0, 0.5]], "relaxed_in": "r²SCAN+rVV10", "starting_structure": "a calculated one from the Open Quantum Materials Database"}, "values": {"band_gap_eV": 0.0, "band_gap_with_spin_orbit_eV": 0.0}, "ground_state": {"method": "r²SCAN+rVV10", "program": "dft", "energy_above_hull_meV_per_atom": 28, "band_gap_eV": 0.0, "band_gap_with_spin_orbit_eV": 0.0, "magnetic_order": "none"}, "notes_on_the_results": {"notes": ["When HSE06 is made self-consistent with spin–orbit coupling, there is still no gap.", "The remaining notes are on the crystal's structure and ground state.", "Spin–orbit coupling takes the ground state's density of states at the Fermi level from 0.13 to 0.17 per eV per atom."]}, "run_times": {"this_property": ["HSE06 single point (6 atoms, 144 k-points): 17 s on 16 vCPUs (AMD EPYC).", "r²SCAN+SOC single point with band energies (6 atoms, 192 k-points, with a search for the band edges over many further k-points): 8 s on 16 vCPUs (AMD EPYC).", "HSE06+SOC single point (6 atoms, 144 k-points): 97 s on 16 vCPUs (AMD EPYC).", "r²SCAN single point, 2 runs (6 atoms): 5 s (81 k-points) and 16 s (576 k-points) on 4 vCPUs (AMD EPYC).", "r²SCAN single point with band energies (6 atoms, 243 k-points, bands at 139 k-points): 13 s on 4 vCPUs (AMD EPYC).", "Together these used 35 vCPU-minutes."]}}